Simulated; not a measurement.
{"formula": "TiMoIr6", "space_group": "P4/mmm", "property": "plasma frequency and Fermi velocity", "method": {"name": "r²SCAN", "program": "The DFT code and BoltzTraP2 26.3.1", "known_error": "In our tests on 28 metals, its plasma frequencies missed the measured ones by 13% in the median and were mostly too high, most of all in the magnets Fe and FeSn, at 1.7 and 2.6 times the measured."}, "notes": ["BoltzTraP2 interpolated the bands from 7623 irreducible k-points. The sums over the Fermi surface are at 300 K, without spin–orbit coupling. The plasma frequency is Drude's, unscreened. All electrons are taken to have one mean free path λ, which isn't calculated. Correlations that make electrons heavier are left out."], "values": {"plasma_frequency_eV": 5.31, "rms_fermi_velocity_1e5_m_per_s": 6.91, "resistivity_times_mean_free_path_1e-16_ohm_m2": 13.0, "lowest_plasma_frequency_eV": 5.28, "highest_plasma_frequency_eV": 5.33, "resistivity_times_mean_free_path_along_best_axis_1e-16_ohm_m2": 12.9, "resistivity_times_mean_free_path_along_worst_axis_1e-16_ohm_m2": 13.3}, "structure": {"cell": {"a": 5.453, "c": 3.859}, "sites": [["Ti", "1a", 0, 0, 0], ["Mo", "1c", 0.5, 0.5, 0], ["Ir", "2f", 0, 0.5, 0], ["Ir", "4k", 0.2522, 0.2522, 0.5]], "relaxed_in": "r²SCAN", "starting_structure": "a calculated one from the Alexandria database"}, "ground_state": {"method": "r²SCAN", "program": "dft", "energy_above_hull_meV_per_atom": 0, "magnetic_order": "none"}, "notes_on_the_results": {"notes": ["The plasma frequency is 5.33 eV in the ab plane and 5.28 along c, with a root mean square of 5.31. On their own k-mesh, these sums have 0.32 states per eV and atom at the Fermi level.", "The resistivity times λ is 12.9 × 10⁻¹⁶ Ω m² in the ab plane and 13.3 along c, with a harmonic mean of 13.0."]}, "run_times": {"this_property": ["r²SCAN single point with band energies, 2 runs (8 atoms, 350 k-points): 12 s (bands at 80 k-points) and 14 s (bands at 180 k-points) on 4 vCPUs (Intel Xeon).", "r²SCAN single point with band energies, 16 runs (8 atoms, 350 k-points): from 8 s (bands at 320 k-points) to 29 s (bands at 1,270 k-points) on 16 vCPUs (AMD EPYC), summing to 3.8 min.", "BoltzTraP2, band interpolation and Boltzmann transport, 5 runs (8 atoms): from 6 s (8 bands, 80 irreducible k-points) to 62 s (9 bands, 2,826 irreducible k-points) on 4 vCPUs (Intel Xeon), summing to 1.8 min.", "BoltzTraP2, band interpolation and Boltzmann transport (8 atoms, 9 bands, 7,623 irreducible k-points): 5.3 min on 32 vCPUs (Intel Xeon).", "Together these used 4.0 vCPU-hours."]}}